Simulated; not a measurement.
{"formula": "TiSnTe6", "space_group": "C2/m", "property": "relaxed structure and formation energy", "method": {"name": "r²SCAN+rVV10", "program": "dft", "known_error": "On crystals of molecules or chains in our tests, it missed measured formation enthalpies by 0.07 eV per atom and volumes by 3% on average. Its competing phases and elements may have used any of our builds. Put on one zero, their energies agreed within 0.13 meV per atom in nine of ten, but about one magnetic run in fifty ended in another state."}, "notes": ["A learned potential took the relaxation's first steps, and DFT finished it. No distortion of lower symmetry was looked for, except any that an order of spins or orbitals brings, so the crystal may be unstable against one.", "The values with spin–orbit coupling rest on a further run, with no atom moved. All the others leave it out.", "The hull is built from a list of measured and predicted phases of these elements, in the same method. Most of those were relaxed by a learned potential and then loosely by DFT, which in a few left the potential's cell as it was.", "In our tests the cohesive energies of 22 transition metals missed by 0.4 eV per atom on average, and a compound carries its elements' errors in proportion.", "A label such as Te1 counts that element's sites, in the structure's order.", "The formation energy is relative to ω-Ti (lower in r²SCAN+rVV10 than its usual form), grey Sn and trigonal Te.", "Our list of phases has no other structure of this formula, so none was compared."], "caution": "Some of these results are doubtful; see the notes after them.", "values": {"formation_energy_eV_per_atom": -0.376, "energy_above_hull_meV_per_atom": 9, "cohesive_energy_eV_per_atom": 3.3, "band_gap_eV": 0.46, "gap_is_direct": false, "least_direct_gap_eV": 0.58, "density_g_per_cm3": 6.22, "volume_Å3_per_atom": 31.11, "magnetic_order": "none", "formation_energy_with_spin_orbit_eV_per_atom": -0.369, "band_gap_with_spin_orbit_eV": 0.39, "least_direct_gap_with_spin_orbit_eV": 0.45, "dimensions_of_bonding": 1, "is_polar": false, "nearest_neighbours_Å": {"Ti–Sn": 2.81, "Te–Te": 2.83, "Ti–Te": 2.83, "Sn–Te": 2.87}, "neighbours": {"Ti": "1 Sn at 2.81 Å and 7 Te at 2.83 to 2.92 Å", "Sn": "1 Ti at 2.81 Å and 7 Te (3 at 2.87 to 2.93 and 4 at 3.45 to 3.54 Å)", "Te1": "1 Ti at 2.83 Å and 4 Te (2 at 2.92 and 2 at 3.13 Å)", "Te2": "1 Te at 2.83 Å, 2 Ti at 2.91 Å and 2 Sn at 3.45 Å", "Te3": "2 Te at 2.83 and 3.16 Å and 2 Ti at 2.84 Å", "Te4": "3 Te (2 at 2.92 and 1 at 3.16 Å)", "Te5": "3 Sn (2 at 2.87 and 1 at 2.93 Å)", "Te6": "2 Ti at 2.92 Å, 2 Te at 3.13 Å and 2 Sn at 3.54 Å"}, "shortest_distances_of_other_pairs_Å": {"Ti–Ti": 3.96, "Sn–Sn": 3.96}, "lowest_mixture_of_other_formulas": [{"formula": "TiTe2", "space_group": "P-3m1", "share_of_atoms": 0.375, "formation_energy_eV_per_atom": -0.83, "structure_is_from": "the Materials Project"}, {"formula": "Te", "share_of_atoms": 0.333}, {"formula": "Sn3Te4", "space_group": "R-3m", "share_of_atoms": 0.292, "formation_energy_eV_per_atom": -0.252, "structure_is_from": "Alexandria"}], "energy_above_that_mixture_meV_per_atom": 9}, "structure": {"cell": {"a": 14.401, "b": 3.962, "c": 18.115, "beta": 105.63}, "sites": [["Ti", "4i", 0.2387, 0, 0.2513], ["Sn", "4i", 0.217, 0, 0.4012], ["Te", "4i", 0.0914, 0, 0.1118], ["Te", "4i", 0.1256, 0, 0.6645], ["Te", "4i", 0.1827, 0, 0.8264], ["Te", "4i", 0.3459, 0, 0.9827], ["Te", "4i", 0.3844, 0, 0.5361], ["Te", "4i", 0.4123, 0, 0.755]], "relaxed_in": "r²SCAN+rVV10", "before_relaxation": {"source": "a calculated one from the Open Quantum Materials Database", "space_group": "C2/m", "cell": {"a": 14.988, "b": 3.976, "c": 18.523, "beta": 105.76}, "sites": [["Ti", "4i", 0.2386, 0, 0.2552], ["Sn", "4i", 0.217, 0, 0.4027], ["Te", "4i", 0.0968, 0, 0.118], ["Te", "4i", 0.1323, 0, 0.6612], ["Te", "4i", 0.1873, 0, 0.8219], ["Te", "4i", 0.3412, 0, 0.9757], ["Te", "4i", 0.3821, 0, 0.5348], ["Te", "4i", 0.4074, 0, 0.7515]]}}, "notes_on_the_results": {"notes": ["With a gap as narrow as this crystal's, r²SCAN+rVV10 can put the wrong valley lowest, as it does in Ge.", "Through its 7 Te, Ti shares faces with 2 Ti and 1 Sn, and edges with 2 Sn. Through its 7 Te, Sn shares faces with 1 Ti and 2 Sn, and edges with 2 Ti and 2 Sn.", "The strongest bonds, judged by their lengths, form chains, and the shortest contact between those is Te–Te at 3.59 Å.", "No moments survive from a start with parallel spins.", "The band gap is indirect, from a point near k = (0.41, 0, −0.49) to a point near k = (0.96, 0.18, −0.53). The least direct gap lies at a point near k = (0.41, 0, −0.49). Here k is in the reciprocal axes of the conventional cell.", "In r²SCAN+rVV10, a gap as narrow as this crystal's is often half the real one, or less."]}, "run_times": {"relaxation_and_ground_state": ["The learned potential PET-MAD, first guess at the structure, which DFT may not use (16 atoms): 10 s on 4 vCPUs (AMD EPYC).", "r²SCAN+rVV10 single point, 2 runs (16 atoms): 14 s (24 k-points, spin-polarised) and 16 s (96 k-points) on 16 vCPUs (AMD EPYC).", "r²SCAN+rVV10 single point (16 atoms, 40 k-points): 19 s on 4 vCPUs (AMD EPYC).", "r²SCAN+rVV10 relaxation, 2 runs (16 atoms): 25 s (90 k-points, 4 steps) and 29 s (48 k-points, 10 steps) on 16 vCPUs (AMD EPYC).", "r²SCAN+rVV10 single point with band energies, 4 runs (16 atoms, 54 k-points): from 11 s (bands at 15 k-points) to 24 s (bands at 91 k-points) on 16 vCPUs (AMD EPYC), summing to 72 s.", "r²SCAN+rVV10+SOC single point with band energies (16 atoms, 40 k-points, bands at 11 k-points): 33 s on 16 vCPUs (AMD EPYC).", "Together these used 52 vCPU-minutes."]}}